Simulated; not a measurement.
{"series": "Wet etching by H₃PO₄, with 4 further water molecules: Si–NHSiH₃, with NH₂ or OH on the centre", "what_changes": "the number of OH groups on the centre", "about": "These values are gathered from the members' own records, and the series may have further members that aren't given here. A pair of members is compared in the methods that have both. The methods disagree on it if two put it in opposite orders, each by more than any stated margin, and it's otherwise too close to tell if one is within that margin. Signs are counted likewise. A percentage is null where the mean size is within the margin. Agreement between methods doesn't show that they're right.", "quantities": [{"quantity": "the free-energy barrier at 25 °C, in kJ/mol, as the largest rise from the separate reactants, their complex or an intermediate", "methods_and_checks": ["Each cluster is a free molecule, whose name gives the bond that breaks after a dash, or as atoms 1 and 2 of its SMILES, and one step's rate isn't a film's etch rate. The functionals' values are def2-TZVPD single points by PySCF 2.15.1, in SMD water unless another continuum is named, on B3LYP-D4's structures, which a learned potential proposed, and with B3LYP-D4's vibrations. Any CCSD(T) is Psi4 1.11's DLPNO, with MP2's correction to the basis limit and ωB97M-V's solvation. The separate reactants are the cluster alone, and the etchant with its waters, each at 1 mol/L but for water, which is pure. Every method's barrier is along the path whose top is the lowest found by ωB97M-V, though it may start from a minimum beside that path, and every method's highest free energy is on that same path, which needn't be the lowest by the other methods. These calculations missed their check against measurements. ωB97M-V's barriers are 13 kJ/mol (17%) off on average for molecules in water, and order 49 of 53 clearly different pairs rightly, but its differences are about as far off as the measured ones are large. Against films' etch rates it's 27 kJ/mol (30%) off for Si, Ge and their compounds, and 44 (54%) too low for metals' oxides. It orders only 24 of 35 clear pairs of films rightly, and wrongly makes nitride faster than silica in dilute HF, and Ge slower than Si in H₂O₂."]}, {"quantity": "the path's highest free energy above the separate reactants at 25 °C, in kJ/mol", "methods_and_checks": ["Each cluster is a free molecule, whose name gives the bond that breaks after a dash, or as atoms 1 and 2 of its SMILES, and one step's rate isn't a film's etch rate. The functionals' values are def2-TZVPD single points by PySCF 2.15.1, in SMD water unless another continuum is named, on B3LYP-D4's structures, which a learned potential proposed, and with B3LYP-D4's vibrations. Any CCSD(T) is Psi4 1.11's DLPNO, with MP2's correction to the basis limit and ωB97M-V's solvation. The separate reactants are the cluster alone, and the etchant with its waters, each at 1 mol/L but for water, which is pure. Every method's barrier is along the path whose top is the lowest found by ωB97M-V, though it may start from a minimum beside that path, and every method's highest free energy is on that same path, which needn't be the lowest by the other methods. These calculations missed their check against measurements. ωB97M-V's barriers are 13 kJ/mol (17%) off on average for molecules in water, and order 49 of 53 clearly different pairs rightly, but its differences are about as far off as the measured ones are large. Against films' etch rates it's 27 kJ/mol (30%) off for Si, Ge and their compounds, and 44 (54%) too low for metals' oxides. It orders only 24 of 35 clear pairs of films rightly, and wrongly makes nitride faster than silica in dilute HF, and Ge slower than Si in H₂O₂."], "members": [{"member": "Si(NH₂)₂(OH)–NHSiH₃", "ωB97M-V": -0.4, "PBE0-D3(BJ)": -3.2, "r²SCAN-D4": -6.5, "LC-ωPBE-D3(BJ)": -5.0, "ωB97M-V in C-PCM": 6.9}, {"member": "Si(OH)₃–NHSiH₃", "ωB97M-V": 38.5, "PBE0-D3(BJ)": 39.7, "LC-ωPBE-D3(BJ)": 40.2, "ωB97M-V in C-PCM": 37.0}]}, {"quantity": "the free energy of the whole reaction with the neutral reagent, between separate molecules with no explicit water at 25 °C, in kJ/mol", "methods_and_checks": ["Each cluster is a free molecule, whose name gives the bond that breaks after a dash, or as atoms 1 and 2 of its SMILES, and one step's rate isn't a film's etch rate. The functionals' values are def2-TZVPD single points by PySCF 2.15.1, in SMD water unless another continuum is named, on B3LYP-D4's structures, which a learned potential proposed, and with B3LYP-D4's vibrations. Any CCSD(T) is Psi4 1.11's DLPNO, with MP2's correction to the basis limit and ωB97M-V's solvation. The separate reactants are the cluster alone, and the etchant with its waters, each at 1 mol/L but for water, which is pure.", "Against eight measured equilibria, ωB97M-V's net reactions are 28 kJ/mol (109%) too favourable for the four in which HF replaces a borate's OH, and 6 (47%) off on average for the rest."], "members": [{"member": "Si(NH₂)₂(OH)–NHSiH₃", "note": "The form of N[Si](N)(O)OP(=O)(O)O that is used has NH₃(Si) and O(P) in place of the named form's NH₂(Si) and OH(P), since none was found that is clearly lower by ωB97M-V.", "ωB97M-V": -62.8, "PBE0-D3(BJ)": -65.2, "r²SCAN-D4": -69.1, "LC-ωPBE-D3(BJ)": -65.9, "CCSD(T)": -62.4, "ωB97M-V in C-PCM": -55.9}, {"member": "Si(OH)₃–NHSiH₃", "ωB97M-V": -30.0, "PBE0-D3(BJ)": -28.2, "r²SCAN-D4": -32.0, "LC-ωPBE-D3(BJ)": -28.0, "CCSD(T)": -30.6, "ωB97M-V in C-PCM": -35.9}], "agreement": {"margin": 4.0, "all methods": {"on_each_member's_sign": {"agree": 2, "disagree": 0}, "on_each_pair's_order": {"agree": 1, "disagree": 0}}, "PBE0-D3(BJ) against ωB97M-V": {"on_each_member's_sign": {"agree": 2, "disagree": 0}, "on_each_pair's_order": {"agree": 1, "disagree": 0}, "mean_difference": -0.3, "mean_absolute_difference_as_percent_of_the_mean_size": 4.5, "mean_absolute_difference_in_changes_between_members_as_percent_of_their_mean_size": 12.8}, "r²SCAN-D4 against ωB97M-V": {"on_each_member's_sign": {"agree": 2, "disagree": 0}, "on_each_pair's_order": {"agree": 1, "disagree": 0}, "mean_difference": -4.15, "mean_absolute_difference_as_percent_of_the_mean_size": 8.9, "mean_absolute_difference_in_changes_between_members_as_percent_of_their_mean_size": 13.1}, "LC-ωPBE-D3(BJ) against ωB97M-V": {"on_each_member's_sign": {"agree": 2, "disagree": 0}, "on_each_pair's_order": {"agree": 1, "disagree": 0}, "mean_difference": -0.55, "mean_absolute_difference_as_percent_of_the_mean_size": 5.5, "mean_absolute_difference_in_changes_between_members_as_percent_of_their_mean_size": 15.5}, "CCSD(T) against ωB97M-V": {"on_each_member's_sign": {"agree": 2, "disagree": 0}, "on_each_pair's_order": {"agree": 1, "disagree": 0}, "mean_difference": -0.1, "mean_absolute_difference_as_percent_of_the_mean_size": 1.1, "mean_absolute_difference_in_changes_between_members_as_percent_of_their_mean_size": 3.0}, "ωB97M-V in C-PCM against ωB97M-V": {"on_each_member's_sign": {"agree": 2, "disagree": 0}, "on_each_pair's_order": {"agree": 1, "disagree": 0}, "mean_difference": 0.5, "mean_absolute_difference_as_percent_of_the_mean_size": 13.8, "mean_absolute_difference_in_changes_between_members_as_percent_of_their_mean_size": 39.0}}}]}